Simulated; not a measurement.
{"formula": "NbRhGe", "space_group": "F-43m", "property": "electronic permittivity and Born charges", "method": {"name": "HSE06 perturbation theory, with the ions held, on the structure from r²SCAN", "program": "dft", "known_error": "In our tests of HSE06 on 19 crystals without moments, the electronic permittivity was typically 2% from the measured one, and at worst 35% too low."}, "notes": ["The indices and the reflectance, at normal incidence, hold well below the gap and above the vibrations, and the polarisability is by Clausius and Mossotti's relation.", "The structure's stability wasn't tested in HSE06.", "The remaining notes are on the crystal's structure and ground state.", "In an intermetallic compound, boride, carbide or silicide of a transition metal, the gap in r²SCAN can be too wide as well as too narrow."], "caution": "Some of these results are doubtful; see the notes after them.", "values": {"electronic_permittivity": 18.7, "refractive_index": 4.32, "principal_refractive_indices": [4.319, 4.319, 4.319], "birefringence": 0.0, "reflectance_below_the_gap": 0.389, "electronic_polarisability_Å3_per_formula_unit": 10.7, "electronic_permittivity_tensor": [[18.7, 0, 0], [0, 18.7, 0], [0, 0, 18.7]], "born_charges_e": [{"site": "Nb", "mean": 4.49}, {"site": "Rh", "mean": -5.78}, {"site": "Ge", "mean": 1.29}]}, "structure": {"cell": {"a": 5.94}, "sites": [["Nb", "4a", 0, 0, 0], ["Rh", "4c", 0.25, 0.25, 0.25], ["Ge", "4b", 0.5, 0.5, 0.5]], "relaxed_in": "r²SCAN", "starting_structure": "a guess, made by putting other elements into a known structure and scaling its cell"}, "ground_state": {"method": "r²SCAN", "program": "dft", "energy_above_hull_meV_per_atom": 7, "magnetic_order": "none"}, "notes_on_the_results": {"notes": ["Where the gap without exact exchange is narrow or closed, as it is here, HSE06's electronic permittivity can be far off.", "The remaining notes are on the crystal's structure and ground state.", "The crystal lies 7 meV per atom above another structure of this formula, one from the Materials Project in space group Pnma."]}, "run_times": {"this_property": ["HSE06 single point (3 atoms, 6×6×6 k-mesh): 5 s on 16 vCPUs (AMD EPYC).", "HSE06 DFPT permittivity and Born charges with their ground state (3 atoms, 6×6×6 k-mesh, further k-points of its own for the field's response): 32 s on 16 vCPUs (Intel Xeon).", "Together these used 9.9 vCPU-minutes."]}}